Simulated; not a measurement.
{"film": "Mo", "face": "Mo(111)", "precursor": "Mo((CH3)3CN)2(N(CH3)2)2", "co_reactants": ["N2H4"], "abbreviations": {"tmm": "trimethylenemethane, C4H6"}, "about": "A calculated cycle of thermal atomic layer deposition (ALD), in growth on one face of the film itself, so it says nothing of nucleation on another material. Its values are calculated, and use a measurement only where they say so. The precursor and the process may never have been tried, and volatility wasn't calculated. * marks an adsorbed species, (g) a gas and (s) a solid. Formulas show which atoms are joined, and no multiple bonds.", "caveat": "In rev-vdW-DF2's tests of this slab with Cl, CO and an adatom, a finer k-mesh than the energies' moved an energy of adsorption by up to 0.03 eV (1.5%), a wider cell (where the site was the same) by 0.010 eV (0.6%), and more held layers by 0.06 eV (3.7%), where the percentages are of those energies' mean size.", "series": ["Thermal ALD on Mo(111) with N2H4, in which the metal's precursor changes", "Thermal ALD on Mo(111) from Mo((CH3)3CN)2(N(CH3)2)2, in which the co-reactant changes", "Thermal ALD from Mo((CH3)3CN)2(N(CH3)2)2 and N2H4, in which the film or its face changes"], "conditions": "Mo((CH3)3CN)2(N(CH3)2)2 at 10 Pa for 2 s, then N2H4 at 100 Pa for 10 s, each followed by 5 s in vacuum.", "method": {"slab": "The slab was cut from the crystal at rev-vdW-DF2's lattice (a = 3.149 Å), and is 9.7 Å thick, with its lowest 50% of atoms held. In rev-vdW-DF2 its surface energy is 8% above that of the lowest face that was tried, (110).", "dft": "Plane-wave PAW DFT in our DFT code. Each adsorbed fragment and each step was calculated alone on a slab about 11 to 14 Å wide. Learned potentials proposed poses and paths, and rev-vdW-DF2 gave the structures and the adsorbates' harmonic vibrations. r²SCAN+rVV10, optB88-vdW and RPBE are single points on those. optB88-vdW is close kin to rev-vdW-DF2, so their agreement shows little. RPBE has no dispersion, and can leave a molecule unbound on those structures, which acts as a false barrier to its landing, so its kinetics means little for bulky precursors.", "network": "The steps were listed by rule: the loss of each ligand, the scissions of small fragments, chosen transfers of H and of ligands, and the ways to volatile products. A step outside that list may be faster. A metal complex or silane that any of our cycles doses is taken only in the pose in which it lands, even where a step makes it on the face. Some have a form that is lower by 0.2 to about 2 eV, so such a step can be far too slow. A larger ligand breaks down only by the one or two routes that a rough search with the learned potential PET-MAD found easiest, and takes H in one order. That choice matters: for one Ru precursor, adding other cycles' carbon fragments cut the growth 7 to 600 times, and the precursor's own deposition thousands of times.", "rates": "Harmonic transition-state theory, on the adsorbates' own modes less a saddle's lowest, with those under 50 cm⁻¹ raised to that, and ideal gases with their full entropy. There's no tunnelling, and equivalent paths count once. Diffusion and a molecule's landing in its adsorbed state are assumed to have no barrier. An atom joins or leaves a solid, with no barrier, as a bare adatom. On a flat face a lone one usually lies well above the solid, so the last ligand may leave more easily at a real step or island. A metal atom can also do so with one of the face's O, as at a kink, and in a further run with one halogen. Either can give etching, which may or may not be real. Where DFT's layers of a compound film's own elements, or of Al or Zn, gather into islands, atoms also pass straight between those and the solids, which can speed etching as well as growth, though a step's values are a lone adatom's. Other atoms first have to leave theirs.", "simulation": "Our own mean-field rate equations, with 15 sites a nm² and nothing fitted to measurements, ran from the clean face for up to 100 cycles. Residues can go on building up for thousands, so even a growth that isn't marked as still changing may later fall, or stop. By-products never return, one with a metal, Si or B but no C or H leaves no faster than its vapour pressure in that functional allows (where it isn't also a reactant, and the calculated solids and 100 Pa of O2 can make it up; RPBE's is often many powers of ten above the others', and can give false etching), and the face keeps its structure. In a cycle, residues stay on top and block the face, and a solid that their chemical potentials favour is only noted. The precursor was also run by itself, on the steps that all its cycles on this face share, and once more with its metal's carbides, nitrides, oxides and phosphides free to grow and one atomic layer of the film within reach. Any carbon of its own can also become graphite, with no barrier, in a third such run, and in no other. In those three its own O, and its N except on a nitride, are crowded as its other fragments are. No other solid has a surface of its own, so the model can miss the growth of an oxide that ends a real window. The cycles ended sooner only where they repeated exactly, or were very slow to integrate. Any others are marked as still changing if their deposit varied by over 5% plus 0.005 atoms a nm² in the last 30, unless they swing. A swing's mean can depend on the time steps. Bare foreign adatoms that are under 1e-20 a site name no solid, unless the face also holds islands of them, or bare carbon chains.", "crowding": "A fragment's binding weakens as in DFT's layers of it, or of one with the same two or more atoms other than H, and steeply beyond the densest, which a small cell can make too sharp for a large ligand. Any other, and NH3, is raised by the layer's spreading pressure times its van der Waals footprint, and if it's volatile by at most its binding. Any attraction in DFT's layers is left out, unless single atoms gather into islands. A gas with a calculated vapour pressure counts as volatile above 1e-4 Pa, a sharp switch that can itself start or stop the growth. Only this cycle's own layers lend their curves, so another cycle on this face may crowd the same fragment differently. A molecule that may lie on top of the layer takes almost no room, so one that evaporates slowly can pile up past a layer. A metal complex's saddle is raised as its reactants are, and any other by the mean of its two sides. There are no hydrogen bonds between unlike species, so NH3 and H2O are hindered too much. In 5678 of our rev-vdW-DF2 calculations of a fragment or a saddle in a layer of another, made after this rule was chosen, the mean rise was 0.52 eV, and 0.80 eV by this rule, whose mean error was 0.50 eV (77% of the rises' mean size). 40% of those layers were of O, CO, Cl or F, and 75% on pure metals. A full layer can jam, since a step's products need their whole size in it, which can give a false lack of growth. Growth can be very sensitive to those sizes: making one residue 7% smaller cut one cycle's a hundredfold, and giving fragments that differ only in H their own sizes, in place of one, moved some onsets by over 200 K, in several functionals alike. The model also assumes that H crowds only H, that bare metal atoms crowd only each other, that a co-reactant's own O, N, halogen, Si, B, Al or Zn species crowd only each other (but for O beside a halide or oxide precursor), and that all the rest crowd each other. In DFT's layers those groups do crowd each other. The assumption stands in for a real layer's defects and for reactions on top of it, so the groups' amounts can add up to more than a real face holds. One further run has a single group. Where a layer was calculated in two cells, and its lone fragment binds more strongly in the wider one than in the narrower, that gain is left out, as is any smaller repulsion."}, "checks_against_measurements": ["This model missed our pass mark against published processes (70% of each outcome right, and temperatures within 50 K, better than guessing their median and 75% in order). So did an earlier version, whose cases guided its changes. It ran at its own doses, on flat faces, and is fitted to no case, but wasn't built blind to any. Growth counted, self-limited or not, at any temperature that the paper tried, unless one foreign solid stayed favoured. The figures are rev-vdW-DF2's. Its new cases are too few for a pass. Of 6 processes that grew the metal, it grew it in 3, but all of those are just old cases with one more dose. In 6 that grew an oxide or a nitride, it grew no metal, but nothing else either. For 7 precursors, its temperatures of decomposition were a mean 219 K from the published ones (42% of the absolute temperature; +162 K with its sign), or 120 K (23%; +40 K) if their carbon can become graphite, against 85 K for guessing their median. Many of the published ones are only upper bounds, and one is disputed. On the old cases, which are no test of the changes, it grew the metal in 19 of the 24 that did (RPBE in 4, and rev-vdW-DF2 in 2 if every adsorbate crowds every other), and wrongly in 3 of the 11 that didn't. It was off by 78 K (16%; +58 K) in 18 lowest reported temperatures of growth, against 47 K for guessing, and by 267 K (50%; +255 K) in 8 of decomposition, or 126 K (24%; +37 K) with graphite, against 86 K. Temperatures outside 50 to 650 °C count as those ends, and without graphite 9 of the 15 precursors didn't decompose below 650 °C. Most of the processes that grew the metal burn the ligands of Ru, Rh or Ir, and none confirms the model's growth from a chloride, or of a silicide or an aluminide.", "The model also missed our pass mark on published processes for Co, Cu, Ni, Pt, W and four nitrides, with no silicide or aluminide among them. They were listed beforehand, but the model was then changed after runs on closely related cycles, and a few weren't calculated. In rev-vdW-DF2 it grew the metal in 13 of 15 that did (7 if every adsorbate crowds every other, and 4 in RPBE), though two of those were only a Cu precursor's own decomposition. The count stayed at 13 until more of nitrogen's steps were added, which made it 14, but that came after these results had been seen, so the gain is no test. It grew the metal in just 2 of 12 more that had been set aside as poorer tests. It grew a conducting nitride in 2 of 10 that did, and only from 450 °C. Of 28 that gave an oxide, another nitride or nothing, it wrongly grew the conductor in 11 (4 with that crowding), and nothing in 14. With O₂ or O₃ as the only co-reactant, all 12 processes of Co, Cu, Ni and W really gave oxides, but it gave the metal in 7. It was off by a mean 122 K (23% of the absolute temperature; +89 K with its sign) in 11 lowest reported temperatures of growth, most of all on the nitrides, against 79 K for guessing their median. In 11 temperatures of decomposition, many only bounds and none on Cu or Ni, it was off by 264 K (51%; +264 K), or 135 K (26%; +84 K) with graphite, against 66 K. Those figures count as 650 °C the 2 that didn't grow below that, and the 7 that didn't decompose (1 with graphite).", "Against the tabulated enthalpies of 26 whole reactions of 12 precursors (halides, carbonyls and RuO₄), for each molecule of precursor, the mean absolute error was 1.57 eV (47% of the mean size) in rev-vdW-DF2, 1.59 (47%) in r²SCAN+rVV10, 1.94 (57%) in optB88-vdW and 1.76 (52%) in RPBE. Every one was too far uphill in every method, so the methods' spread doesn't show this error. VASP repeated three of them in all but RPBE, and was a further 0.05 to 0.36 eV uphill (2% to 13% of the error). In rev-vdW-DF2, 93 differences between them of over 0.3 eV (5.1 on average) were 15% off, and 95% had the right sign. So rev-vdW-DF2 missed our pass mark (0.5 eV and 15%). For 3 that burn two precursors' ligands, the mean absolute error was 5.53 eV (8.9% of the mean size) in rev-vdW-DF2, 4.46 (7.1%) in r²SCAN+rVV10, 5.67 (9.1%) in optB88-vdW and 4.88 (7.8%) in RPBE. So rev-vdW-DF2 missed our pass mark (the same).", "Against 15 barriers of small molecules on Ru, Rh, Ir and NiAl, derived from measurements (three are those of functionals that match molecular beams, one of them RPBE), the mean absolute error was 0.41 eV (46% of the mean size) in rev-vdW-DF2, 0.50 (55%) in r²SCAN+rVV10, 0.35 (39%) in optB88-vdW and 0.16 (18%) in RPBE. On average rev-vdW-DF2 put the 7 from the gas 0.56 eV (77%) too low, the 5 splittings on the surface 0.29 eV (31%) too low and the 3 recombinations 0.28 eV (22%) too high. In rev-vdW-DF2, 29 differences between them of over 0.2 eV (0.87 on average) were 58% off, and 86% had the right sign. So rev-vdW-DF2 missed our pass mark (0.2 eV and 25%, with differences under 50% off and 85% right in sign). RPBE met it. Trends between faces are barely tested. No measured case had a halogen, a precursor or a large ligand, or was on Mo or a silicide.", "Against 9 binding energies of H, O and small molecules on Ru, Rh and Ir, derived from measurements, the mean absolute error was 0.33 eV (29% of the mean size) in rev-vdW-DF2, 0.49 (43%) in r²SCAN+rVV10, 0.33 (29%) in optB88-vdW and 0.29 (25%) in RPBE. In rev-vdW-DF2, all of them were too strong. RPBE's error is mostly that of NH₃ and two alkanes, which it binds too weakly or not at all. In rev-vdW-DF2, 7 differences between them of over 0.2 eV (0.61 on average) were 25% off, and 100% had the right sign. So rev-vdW-DF2 missed our pass mark (0.2 eV and 25%, with differences under 50% off and 85% right in sign). Trends between faces are barely tested. No measured case had a halogen, a precursor or a large ligand, or was on Mo or a compound."], "this_network": {"fragments": 89, "steps": {"with a saddle": 139, "with an estimated top": 1}, "layers": 13}, "how_steps_are_given": "Each functional's list is the reaction energy and the barrier (electronic, in eV), and log10 of the rate constant per second at 200, 300 and 400 °C. All are for the bare face, and count from reactants that lie apart, so crowding changes them. A rate is the constant times each reactant's coverage, and a landing's is for one site at its dose's pressure. The bonds and the prefactor are rev-vdW-DF2's, and the prefactor goes with the electronic barrier at 300 °C. The lists of fastest steps rank only scissions, chosen transfers and desorption, and not additions or most other reverse steps, which may be faster.", "cycle": {"simulation": "rev-vdW-DF2's at 400 °C", "outcome": "no growth of Mo, with solid MoC favoured", "route": "A closed route for one unit of film, which doesn't run at any useful rate. It's pieced together from the commonest steps in any of that simulation's cycles, with a preference for taking up a co-reactant and for ordinary by-products.", "net": {"reaction": "Mo((CH3)3CN)2(N(CH3)2)2(g) + 14 N2H4(g) → Mo(s) + HN(CH3)2(g) + CH3NCH2(g) + 8 HCN(g) + 22 NH3(g)", "electronic energy, and free energy at 200, 300 and 400 °C with each gas at 1 bar, in eV": {"rev-vdW-DF2": [-6.39, -20.39, -22.97, -25.56], "r²SCAN+rVV10": [-6.4, -20.4, -22.99, -25.57], "optB88-vdW": [-6.79, -20.78, -23.37, -25.96], "RPBE": [-10.05, -24.05, -26.63, -29.22]}, "agreement": "The functionals agree on the sign at 300 °C, where they differ by up to 3.66 eV, or 15% of its mean size.", "by_other_methods": {"about": "Enthalpy at 298 K, partly from measurement. The gases and the solid's free atoms are in each method, in Gaussians, with rev-vdW-DF2's vibrations. The atoms condense by their elements' measured enthalpies of sublimation (CRC Handbook, 2000), and a compound forms from its elements in rev-vdW-DF2. It has no spin–orbit coupling, whose lowering of a heavy atom would put deposition further downhill. No rate or simulation uses it. Against the tabulated enthalpies of 12 reductions of gaseous halides and oxides by H₂, the mean absolute error was 0.46 eV (20% of the mean size) in ωB97M-V, 0.55 (23%) in ωB97M(2) and 0.35 (15%) in CCSD(T). So ωB97M-V missed our pass mark (0.5 eV and 15%). On the 26 reactions by which the slabs' methods were checked, the mean absolute error was 0.72 eV (21% of the mean size) in ωB97M-V, 0.85 (25%) in ωB97M(2) and 0.32 (9.4%) in CCSD(T). On the 3 that burn ligands, the mean absolute error was 1.68 eV (2.7% of the mean size) in ωB97M-V, 1.68 (2.7%) in ωB97M(2) and 0.32 (2.1%) in CCSD(T) (on the 1 that gave a value). No scored case had Rh or Ir.", "enthalpy_at_25_°C_eV": {"ωB97M-V": -11.32, "ωB97M(2)": -11.37}}}, "doses": [{"dose": "Mo((CH3)3CN)2(N(CH3)2)2", "sum": "Mo((CH3)3CN)2(N(CH3)2)2(g) → Mo(s) + HN(CH3)2(g) + CH3NCH2(g) + 4 C2* + 18 H* + 2 N*", "steps": [{"step": "Mo((CH3)3CN)2(N(CH3)2)2(g) → Mo((CH3)3CN)2(N(CH3)2)2*", "rev-vdW-DF2": [-4.77, 0.0, 3.7, 3.6, 3.6], "r²SCAN+rVV10": [-5.59, 0.0, 3.7, 3.6, 3.6], "optB88-vdW": [-4.68, 0.0, 3.7, 3.6, 3.6], "RPBE": [-0.34, 0.0, -3.6, -4.3, -4.7]}, {"step": "Mo((CH3)3CN)2(N(CH3)2)* → Mo((CH3)3CN)2* + N(CH3)2*", "rev-vdW-DF2": [-0.87, 0.11, 12.4, 12.6, 12.7], "r²SCAN+rVV10": [-1.09, 0.09, 12.6, 12.7, 12.8], "optB88-vdW": [-0.73, 0.13, 12.2, 12.4, 12.6], "RPBE": [-0.65, 0.05, 13.0, 13.1, 13.1], "bonds_at_the_saddle": "Mo–N 2.70 Å", "log10_prefactor": 13.5}, {"step": "Mo((CH3)3CN)2* → Mo(CH3C(CH2)(CH3)N)((CH3)3CN)* + H*", "rev-vdW-DF2": [-0.08, 0.75, 6.7, 7.8, 8.6], "r²SCAN+rVV10": [-0.1, 0.83, 5.9, 7.1, 8.0], "optB88-vdW": [-0.09, 0.82, 6.0, 7.2, 8.1], "RPBE": [-0.04, 0.85, 5.7, 7.0, 7.9], "bonds_at_the_saddle": "C–H 1.61 Å", "log10_prefactor": 14.4}, {"step": "Mo(CH3C(CH2)(CH3)N)((CH3)3CN)* → Mo((CH3)3CN)* + CH3C(CH2)(CH3)N*", "rev-vdW-DF2": [0.6, 1.22, 0.4, 2.6, 4.2], "r²SCAN+rVV10": [0.59, 1.28, -0.2, 2.1, 3.7], "optB88-vdW": [0.71, 1.26, 0.0, 2.3, 3.9], "RPBE": [0.78, 1.29, -0.3, 2.0, 3.6], "bonds_at_the_saddle": "Mo–N 3.15 Å", "log10_prefactor": 13.4}, {"step": "Mo((CH3)3CN)* → Mo(CH3C(CH2)(CH3)N)* + H*", "rev-vdW-DF2": [-0.09, 0.8, 5.7, 6.9, 7.8], "r²SCAN+rVV10": [-0.18, 0.87, 5.0, 6.3, 7.3], "optB88-vdW": [-0.02, 0.88, 4.9, 6.2, 7.2], "RPBE": [0.05, 0.91, 4.5, 6.0, 7.0], "bonds_at_the_saddle": "C–H 1.63 Å", "log10_prefactor": 14.0}, {"step": "Mo(CH3C(CH2)(CH3)N)* → Mo* + CH3C(CH2)(CH3)N*", "rev-vdW-DF2": [0.17, 0.8, 4.7, 6.2, 7.2], "r²SCAN+rVV10": [0.24, 0.92, 3.5, 5.2, 6.4], "optB88-vdW": [0.18, 0.75, 5.3, 6.7, 7.6], "RPBE": [0.41, 0.86, 4.2, 5.7, 6.8], "bonds_at_the_saddle": "Mo–N 2.99 Å", "log10_prefactor": 13.3}, {"step": "CH3C(CH2)(CH3)N* → CH3C(CH2)CH3* + N*", "times": "2", "rev-vdW-DF2": [-0.6, 0.42, 9.0, 9.8, 10.3], "r²SCAN+rVV10": [-0.61, 0.48, 8.4, 9.3, 9.9], "optB88-vdW": [-0.6, 0.4, 9.2, 10.0, 10.5], "RPBE": [-0.64, 0.36, 9.7, 10.4, 10.8], "bonds_at_the_saddle": "C–N 2.02 Å", "log10_prefactor": 13.5}, {"step": "CH3C(CH2)CH3* → CH3C(CH2)CH2* + H*", "times": "2", "rev-vdW-DF2": [-0.38, 0.21, 11.8, 12.0, 12.1], "r²SCAN+rVV10": [-0.46, 0.21, 11.7, 11.9, 12.1], "optB88-vdW": [-0.41, 0.24, 11.4, 11.7, 11.9], "RPBE": [-0.4, 0.21, 11.7, 11.9, 12.1], "bonds_at_the_saddle": "C–H 1.50 Å", "log10_prefactor": 13.8}, {"step": "CH3C(CH2)CH2* → tmm* + H*", "times": "2", "rev-vdW-DF2": [-0.43, 0.34, 10.1, 10.5, 10.8], "r²SCAN+rVV10": [-0.5, 0.36, 9.9, 10.4, 10.7], "optB88-vdW": [-0.43, 0.42, 9.3, 9.8, 10.2], "RPBE": [-0.39, 0.46, 8.9, 9.5, 10.0], "bonds_at_the_saddle": "C–H 1.51 Å", "log10_prefactor": 13.5}, {"step": "tmm* → CH2C(CH)CH2* + H*", "times": "2", "rev-vdW-DF2": [0.0, 0.87, 5.1, 6.4, 7.4], "r²SCAN+rVV10": [-0.05, 0.93, 4.4, 5.9, 7.0], "optB88-vdW": [0.08, 0.95, 4.1, 5.7, 6.8], "RPBE": [0.12, 1.02, 3.4, 5.1, 6.3], "bonds_at_the_saddle": "C–H 1.82 Å", "log10_prefactor": 14.1}, {"step": "CH2C(CH)CH2* → CH2C(C)CH2* + H*", "times": "2", "rev-vdW-DF2": [-0.5, 0.34, 10.8, 11.2, 11.4], "r²SCAN+rVV10": [-0.56, 0.32, 10.9, 11.3, 11.6], "optB88-vdW": [-0.43, 0.46, 9.4, 10.0, 10.5], "RPBE": [-0.4, 0.47, 9.4, 10.0, 10.5], "bonds_at_the_saddle": "C–H 1.35 Å", "log10_prefactor": 14.1}, {"step": "CH2C(C)CH2* → CH2C(C)CH* + H*", "times": "2", "rev-vdW-DF2": [-0.4, 0.49, 9.1, 9.8, 10.3], "r²SCAN+rVV10": [-0.52, 0.52, 8.7, 9.5, 10.1], "optB88-vdW": [-0.33, 0.54, 8.6, 9.4, 10.0], "RPBE": [-0.27, 0.53, 8.7, 9.5, 10.0], "bonds_at_the_saddle": "C–H 1.56 Å", "log10_prefactor": 14.1}, {"step": "CH2C(C)CH* → CHC(C)CH* + H*", "times": "2", "rev-vdW-DF2": [-0.18, 0.77, 6.0, 7.2, 8.0], "r²SCAN+rVV10": [-0.2, 0.83, 5.3, 6.6, 7.6], "optB88-vdW": [-0.12, 0.88, 4.8, 6.3, 7.2], "RPBE": [-0.14, 0.85, 5.2, 6.5, 7.5], "bonds_at_the_saddle": "C–H 1.57 Å", "log10_prefactor": 14.0}, {"step": "CHC(C)CH* → CHCC* + CH*", "times": "2", "rev-vdW-DF2": [-0.22, 0.77, 5.7, 7.1, 8.0], "r²SCAN+rVV10": [-0.29, 0.79, 5.5, 6.9, 7.9], "optB88-vdW": [-0.2, 0.79, 5.5, 6.9, 7.9], "RPBE": [-0.17, 0.78, 5.6, 7.0, 8.0], "bonds_at_the_saddle": "C–C 2.07 Å", "log10_prefactor": 13.8}, {"step": "N(CH3)2* → CH3NCH2* + H*", "rev-vdW-DF2": [-0.3, 0.61, 7.2, 8.2, 8.8], "r²SCAN+rVV10": [-0.33, 0.66, 6.7, 7.7, 8.5], "optB88-vdW": [-0.26, 0.68, 6.5, 7.6, 8.4], "RPBE": [-0.24, 0.64, 6.9, 7.9, 8.6], "bonds_at_the_saddle": "C–H 1.55 Å", "log10_prefactor": 13.6}, {"step": "CH3NCH2* → CH3NCH2(g)", "rev-vdW-DF2": [2.32, 2.32, -6.8, -2.6, 0.3], "r²SCAN+rVV10": [2.57, 2.57, -9.5, -4.8, -1.5], "optB88-vdW": [2.28, 2.28, -6.5, -2.3, 0.6], "RPBE": [1.31, 1.31, 4.0, 6.3, 7.9], "log10_prefactor": 17.8}, {"step": "CHCC* → CCC* + H*", "times": "2", "rev-vdW-DF2": [0.58, 1.24, 0.6, 2.7, 4.2], "r²SCAN+rVV10": [0.55, 1.25, 0.6, 2.7, 4.2], "optB88-vdW": [0.56, 1.3, -0.1, 2.2, 3.7], "RPBE": [0.61, 1.38, -0.8, 1.5, 3.2], "bonds_at_the_saddle": "C–H 1.56 Å", "log10_prefactor": 13.6}, {"step": "CCC* → C2* + C*", "times": "2", "rev-vdW-DF2": [-1.1, 0.71, 5.5, 6.8, 7.7], "r²SCAN+rVV10": [-1.14, 0.76, 5.0, 6.4, 7.4], "optB88-vdW": [-1.02, 0.68, 5.9, 7.1, 8.0], "RPBE": [-1.04, 0.64, 6.3, 7.4, 8.2], "bonds_at_the_saddle": "C–C 1.97 Å", "log10_prefactor": 13.1}, {"step": "CH* → C* + H*", "times": "2", "rev-vdW-DF2": [0.03, 0.78, 6.3, 7.5, 8.4], "r²SCAN+rVV10": [-0.04, 0.78, 6.2, 7.5, 8.4], "optB88-vdW": [0.02, 0.84, 5.6, 7.0, 7.9], "RPBE": [0.0, 0.78, 6.3, 7.5, 8.4], "bonds_at_the_saddle": "C–H 1.49 Å", "log10_prefactor": 14.4}, {"step": "Mo((CH3)3CN)2(N(CH3)2)2* + H* → Mo((CH3)3CN)2(N(CH3)2)* + HN(CH3)2*", "note": "Its top isn't a converged saddle, but is held where a learned potential's was.", "rev-vdW-DF2": [-1.17, 0.0, 13.0, 13.1, 13.1], "r²SCAN+rVV10": [-1.02, 0.0, 13.0, 13.1, 13.1], "optB88-vdW": [-1.26, 0.08, 12.5, 12.6, 12.6], "RPBE": [-2.31, 0.0, 13.0, 13.1, 13.1], "log10_prefactor": 13.1}, {"step": "HN(CH3)2* → HN(CH3)2(g)", "rev-vdW-DF2": [1.31, 1.31, 3.2, 5.4, 6.9], "r²SCAN+rVV10": [1.45, 1.45, 1.7, 4.2, 5.9], "optB88-vdW": [1.36, 1.36, 2.7, 5.0, 6.6], "RPBE": [0.62, 0.62, 10.6, 11.5, 12.1], "log10_prefactor": 16.9}, {"step": "2 C* → C2*", "times": "2", "rev-vdW-DF2": [-0.78, 1.27, -0.8, 1.6, 3.3], "r²SCAN+rVV10": [-0.82, 1.28, -0.8, 1.6, 3.2], "optB88-vdW": [-0.76, 1.18, 0.2, 2.4, 4.0], "RPBE": [-0.76, 1.16, 0.5, 2.6, 4.2], "bonds_at_the_saddle": "C–C 3.21 Å", "log10_prefactor": 12.8}, {"step": "Mo* → Mo(s)", "reaction_energy_eV": {"rev-vdW-DF2": -0.21, "r²SCAN+rVV10": -0.24, "optB88-vdW": -0.19, "RPBE": -0.17}}]}, {"dose": "N2H4", "sum": "14 N2H4(g) + 4 C2* + 18 H* + 2 N* → 8 HCN(g) + 22 NH3(g)", "steps": [{"step": "N2H4(g) → N2H4*", "times": "14", "rev-vdW-DF2": [-1.47, 0.0, 5.2, 5.1, 5.1], "r²SCAN+rVV10": [-1.61, 0.0, 5.2, 5.1, 5.1], "optB88-vdW": [-1.46, 0.0, 5.2, 5.1, 5.1], "RPBE": [-0.7, 0.0, 5.2, 5.1, 5.1]}, {"step": "N2H4* → 2 NH2*", "times": "14", "rev-vdW-DF2": [-2.86, 0.26, 11.2, 11.6, 11.9], "r²SCAN+rVV10": [-3.1, 0.33, 10.4, 11.0, 11.3], "optB88-vdW": [-2.92, 0.22, 11.6, 11.9, 12.2], "RPBE": [-2.84, 0.28, 11.0, 11.5, 11.8], "bonds_at_the_saddle": "N–N 1.74 Å", "log10_prefactor": 13.9}, {"step": "C2* → 2 C*", "times": "4", "rev-vdW-DF2": [0.78, 2.05, -8.8, -5.0, -2.3], "r²SCAN+rVV10": [0.82, 2.1, -9.3, -5.4, -2.7], "optB88-vdW": [0.76, 1.94, -7.6, -4.0, -1.5], "RPBE": [0.76, 1.92, -7.4, -3.8, -1.3], "bonds_at_the_saddle": "C–C 3.21 Å", "log10_prefactor": 13.1}, {"step": "NH2* + N* → 2 NH*", "times": "6", "rev-vdW-DF2": [0.09, 0.67, 6.9, 7.9, 8.6], "r²SCAN+rVV10": [0.13, 0.69, 6.7, 7.7, 8.4], "optB88-vdW": [0.15, 0.73, 6.3, 7.4, 8.2], "RPBE": [0.37, 0.81, 5.5, 6.7, 7.6], "bonds_at_the_saddle": "N–H 1.21 Å, H–N 1.44 Å", "log10_prefactor": 13.8}, {"step": "NH2* + NH* → NH3* + N*", "times": "22", "rev-vdW-DF2": [0.32, 0.81, 5.5, 6.8, 7.7], "r²SCAN+rVV10": [0.39, 0.92, 4.4, 5.9, 6.9], "optB88-vdW": [0.33, 0.83, 5.3, 6.6, 7.6], "RPBE": [0.14, 0.78, 5.8, 7.0, 7.9], "bonds_at_the_saddle": "N–H 1.21 Å, N–H 1.47 Å", "log10_prefactor": 13.9}, {"step": "NH3* → NH3(g)", "times": "22", "rev-vdW-DF2": [1.09, 1.09, 4.3, 6.1, 7.3], "r²SCAN+rVV10": [1.2, 1.2, 3.1, 5.1, 6.5], "optB88-vdW": [1.09, 1.09, 4.3, 6.1, 7.3], "RPBE": [0.68, 0.68, 8.6, 9.7, 10.4], "log10_prefactor": 15.7}, {"step": "C* + N* → CN*", "times": "8", "rev-vdW-DF2": [0.18, 0.96, 3.0, 4.8, 6.1], "r²SCAN+rVV10": [0.16, 1.02, 2.4, 4.3, 5.6], "optB88-vdW": [0.2, 0.99, 2.7, 4.5, 5.8], "RPBE": [0.17, 0.96, 3.0, 4.8, 6.0], "bonds_at_the_saddle": "C–N 1.98 Å", "log10_prefactor": 13.2}, {"step": "CN* + H* → HCN*", "times": "8", "rev-vdW-DF2": [0.33, 0.73, 5.0, 6.4, 7.4], "r²SCAN+rVV10": [0.4, 0.79, 4.4, 5.9, 7.0], "optB88-vdW": [0.34, 0.79, 4.5, 6.0, 7.0], "RPBE": [0.37, 0.77, 4.6, 6.1, 7.1], "bonds_at_the_saddle": "C–H 1.48 Å", "log10_prefactor": 12.9}, {"step": "HCN* → HCN(g)", "times": "8", "rev-vdW-DF2": [2.85, 2.85, -13.3, -8.0, -4.4], "r²SCAN+rVV10": [3.1, 3.1, -16.0, -10.2, -6.2], "optB88-vdW": [2.64, 2.64, -11.1, -6.2, -2.8], "RPBE": [1.91, 1.91, -3.3, 0.2, 2.7], "log10_prefactor": 17.0}, {"step": "H* + N* → NH*", "times": "10", "rev-vdW-DF2": [0.36, 1.14, 1.4, 3.5, 4.9], "r²SCAN+rVV10": [0.41, 1.21, 0.6, 2.8, 4.4], "optB88-vdW": [0.37, 1.21, 0.7, 2.8, 4.4], "RPBE": [0.4, 1.16, 1.2, 3.3, 4.8], "bonds_at_the_saddle": "N–H 1.36 Å", "log10_prefactor": 13.5}]}]}, "competing_reactions": {"fastest_steps_of_each_reactant_and_ligand": {"Mo((CH3)3CN)2(N(CH3)2)2*": [{"step": "Mo((CH3)3CN)2(N(CH3)2)2* + H* → Mo((CH3)3CN)2(N(CH3)2)* + HN(CH3)2*", "values": "as above"}, {"step": "Mo((CH3)3CN)2(N(CH3)2)2* → Mo((CH3)3CN)2(CH3NCH2)(N(CH3)2)* + H*", "rev-vdW-DF2": [-0.84, 0.12, 12.4, 12.5, 12.5], "r²SCAN+rVV10": [-0.9, 0.13, 12.3, 12.4, 12.5], "optB88-vdW": [-0.79, 0.18, 11.8, 12.0, 12.1], "RPBE": [-0.71, 0.14, 12.2, 12.3, 12.4], "bonds_at_the_saddle": "C–H 1.47 Å", "log10_prefactor": 13.5}, {"step": "Mo((CH3)3CN)2(N(CH3)2)2* → Mo((CH3)3CN)(N(CH3)2)2* + (CH3)3CN*", "rev-vdW-DF2": [-1.7, 0.15, 10.8, 11.2, 11.5], "r²SCAN+rVV10": [-1.6, 0.2, 10.3, 10.8, 11.1], "optB88-vdW": [-1.74, 0.09, 11.5, 11.8, 11.9], "RPBE": [-2.6, 0.02, 12.3, 12.4, 12.5], "bonds_at_the_saddle": "Mo–N 2.60 Å", "log10_prefactor": 12.5}, {"step": "Mo((CH3)3CN)2(N(CH3)2)2* → Mo((CH3)3CN)2(N(CH3)2)2(g)", "rev-vdW-DF2": [4.77, 4.77, -26.9, -17.9, -11.7], "r²SCAN+rVV10": [5.59, 5.59, -35.5, -25.1, -17.8], "optB88-vdW": [4.68, 4.68, -25.9, -17.2, -11.1], "RPBE": [0.34, 0.34, 13.0, 13.1, 13.1], "log10_prefactor": 24.0}], "N2H4*": [{"step": "N2H4* → 2 NH2*", "values": "as above"}, {"step": "N(CH3)2* + N2H4* → HN(CH3)2* + NH2NH*", "rev-vdW-DF2": [-0.54, 0.35, 10.1, 10.6, 10.9], "r²SCAN+rVV10": [-0.51, 0.41, 9.4, 10.0, 10.5], "optB88-vdW": [-0.57, 0.32, 10.4, 10.9, 11.2], "RPBE": [-0.8, 0.18, 11.9, 12.1, 12.2], "bonds_at_the_saddle": "N–H 1.20 Å, N–H 1.44 Å", "log10_prefactor": 13.6}, {"step": "N2H4* → NH2NH* + H*", "rev-vdW-DF2": [-1.15, 0.46, 9.6, 10.2, 10.6], "r²SCAN+rVV10": [-1.28, 0.47, 9.5, 10.1, 10.5], "optB88-vdW": [-1.17, 0.5, 9.2, 9.9, 10.3], "RPBE": [-1.06, 0.57, 8.4, 9.2, 9.7], "bonds_at_the_saddle": "N–H 1.32 Å", "log10_prefactor": 14.2}, {"step": "N2H4* → N2H4(g)", "rev-vdW-DF2": [1.47, 1.47, 1.8, 4.4, 6.2], "r²SCAN+rVV10": [1.61, 1.61, 0.4, 3.3, 5.2], "optB88-vdW": [1.46, 1.46, 2.0, 4.6, 6.3], "RPBE": [0.7, 0.7, 10.1, 11.2, 12.0], "log10_prefactor": 17.4}], "(CH3)3CN*": [{"step": "(CH3)3CN* → CH3C(CH2)(CH3)N* + H*", "rev-vdW-DF2": [-0.18, 0.64, 7.3, 8.2, 8.8], "r²SCAN+rVV10": [-0.28, 0.65, 7.2, 8.1, 8.7], "optB88-vdW": [-0.11, 0.73, 6.3, 7.4, 8.1], "RPBE": [-0.01, 0.81, 5.5, 6.7, 7.6], "bonds_at_the_saddle": "C–H 1.54 Å", "log10_prefactor": 13.8}], "N(CH3)2*": [{"step": "N(CH3)2* + N2H4* → HN(CH3)2* + NH2NH*", "values": "as above"}, {"step": "N(CH3)2* → CH3NCH2* + H*", "values": "as above"}]}, "the_precursor_alone": {"about": "One dose and purge of the precursor on the clean face at 400 °C, in rev-vdW-DF2's simulation.", "gases_given_off_less_taken_up_per_nm2": {"H2(g)": 19, "N2(g)": 5.0, "CH3C(CH2)CH3(g)": 4.9, "Mo((CH3)3CN)2(N(CH3)2)2(g)": -2.6, "CH3NCH2(g)": 0.34, "HN(CH3)2(g)": 0.081}, "left_on_each_nm2": {"C2*": 5.6, "Mo*": 0.97, "N*": 0.21, "C*": 0.059}, "one_of_its_routes": "Mo((CH3)3CN)2(N(CH3)2)2(g) → Mo(s) + 2 CH3C(CH2)CH3(g) + 7 H2(g) + 2 N2(g) + 2 C2*", "steps": [{"step": "Mo((CH3)3CN)2(N(CH3)2)2(g) → Mo((CH3)3CN)2(N(CH3)2)2*", "values": "as above"}, {"step": "Mo((CH3)3CN)2(N(CH3)2)2* → Mo((CH3)3CN)2(CH3NCH2)(N(CH3)2)* + H*", "values": "as above"}, {"step": "Mo((CH3)3CN)2(CH3NCH2)(N(CH3)2)* → Mo((CH3)3CN)2(N(CH3)2)* + CH3NCH2*", "rev-vdW-DF2": [-1.24, 0.16, 10.7, 11.0, 11.2], "r²SCAN+rVV10": [-1.22, 0.13, 11.0, 11.2, 11.4], "optB88-vdW": [-1.33, 0.16, 10.7, 11.0, 11.2], "RPBE": [-2.09, 0.05, 11.9, 12.0, 12.1], "bonds_at_the_saddle": "Mo–N 2.81 Å", "log10_prefactor": 12.4}, {"step": "Mo((CH3)3CN)2(N(CH3)2)* → Mo((CH3)3CN)2* + N(CH3)2*", "values": "as above"}, {"step": "Mo((CH3)3CN)2* → Mo(CH3C(CH2)(CH3)N)((CH3)3CN)* + H*", "values": "as above"}, {"step": "Mo(CH3C(CH2)(CH3)N)((CH3)3CN)* → Mo((CH3)3CN)* + CH3C(CH2)(CH3)N*", "values": "as above"}, {"step": "Mo((CH3)3CN)* → Mo(CH3C(CH2)(CH3)N)* + H*", "values": "as above"}, {"step": "Mo(CH3C(CH2)(CH3)N)* → Mo* + CH3C(CH2)(CH3)N*", "values": "as above"}, {"step": "CH3C(CH2)(CH3)N* → CH3C(CH2)CH3* + N*", "times": "2", "values": "as above"}, {"step": "CH3C(CH2)CH3* → CH3C(CH2)CH3(g)", "times": "2", "rev-vdW-DF2": [1.38, 1.38, 2.6, 5.2, 7.0], "r²SCAN+rVV10": [1.63, 1.63, -0.1, 3.0, 5.1], "optB88-vdW": [1.32, 1.32, 3.3, 5.7, 7.4], "RPBE": [0.14, 0.14, 13.0, 13.1, 13.1], "log10_prefactor": 17.3}, {"step": "N(CH3)2* → CH3NCH2* + H*", "values": "as above"}, {"step": "CH3NCH2* → CH3NCH* + H*", "times": "2", "rev-vdW-DF2": [-0.12, 0.51, 9.1, 9.9, 10.4], "r²SCAN+rVV10": [-0.21, 0.52, 9.0, 9.8, 10.3], "optB88-vdW": [-0.04, 0.55, 8.7, 9.5, 10.1], "RPBE": [0.03, 0.49, 9.3, 10.1, 10.5], "bonds_at_the_saddle": "C–H 1.62 Å", "log10_prefactor": 14.3}, {"step": "CH3NCH* → CH3NC* + H*", "times": "2", "rev-vdW-DF2": [-0.39, 0.32, 10.4, 10.8, 11.1], "r²SCAN+rVV10": [-0.42, 0.34, 10.2, 10.7, 11.0], "optB88-vdW": [-0.38, 0.37, 9.9, 10.4, 10.8], "RPBE": [-0.42, 0.34, 10.2, 10.7, 11.0], "bonds_at_the_saddle": "C–H 1.44 Å", "log10_prefactor": 13.7}, {"step": "CH3NC* → CH2NC* + H*", "times": "2", "rev-vdW-DF2": [-0.07, 0.69, 6.4, 7.5, 8.2], "r²SCAN+rVV10": [-0.15, 0.68, 6.6, 7.6, 8.3], "optB88-vdW": [-0.03, 0.78, 5.5, 6.7, 7.6], "RPBE": [0.06, 0.85, 4.8, 6.1, 7.1], "bonds_at_the_saddle": "C–H 1.49 Å", "log10_prefactor": 13.6}, {"step": "CH2NC* → CHNC* + H*", "times": "2", "rev-vdW-DF2": [-0.32, 0.39, 10.1, 10.6, 10.9], "r²SCAN+rVV10": [-0.38, 0.38, 10.1, 10.6, 11.0], "optB88-vdW": [-0.3, 0.44, 9.6, 10.1, 10.6], "RPBE": [-0.4, 0.35, 10.5, 10.9, 11.2], "bonds_at_the_saddle": "C–H 1.51 Å", "log10_prefactor": 14.0}, {"step": "CHNC* → CN* + CH*", "times": "2", "rev-vdW-DF2": [-0.98, 0.66, 6.6, 7.7, 8.6], "r²SCAN+rVV10": [-1.08, 0.63, 6.9, 8.0, 8.8], "optB88-vdW": [-0.92, 0.7, 6.1, 7.3, 8.2], "RPBE": [-0.73, 0.83, 4.8, 6.2, 7.3], "bonds_at_the_saddle": "N–C 1.79 Å", "log10_prefactor": 13.5}, {"step": "CN* → C* + N*", "times": "2", "rev-vdW-DF2": [-0.18, 0.78, 5.0, 6.4, 7.4], "r²SCAN+rVV10": [-0.16, 0.86, 4.1, 5.7, 6.8], "optB88-vdW": [-0.2, 0.79, 5.0, 6.4, 7.4], "RPBE": [-0.17, 0.79, 4.9, 6.3, 7.3], "bonds_at_the_saddle": "C–N 1.98 Å", "log10_prefactor": 13.3}, {"step": "CH* → C* + H*", "times": "2", "values": "as above"}, {"step": "2 C* → C2*", "times": "2", "values": "as above"}, {"step": "2 H* → H2*", "times": "7", "rev-vdW-DF2": [0.9, 1.0, 2.9, 4.7, 6.0], "r²SCAN+rVV10": [1.05, 1.12, 1.6, 3.7, 5.1], "optB88-vdW": [0.91, 1.03, 2.6, 4.5, 5.8], "RPBE": [0.9, 1.0, 2.9, 4.7, 6.0], "bonds_at_the_saddle": "H–H 1.21 Å", "log10_prefactor": 13.5}, {"step": "H2* → H2(g)", "times": "7", "rev-vdW-DF2": [0.22, 0.22, 12.4, 12.7, 12.9], "r²SCAN+rVV10": [0.3, 0.3, 11.6, 12.0, 12.3], "optB88-vdW": [0.19, 0.19, 12.8, 13.0, 13.1], "RPBE": [0.03, 0.03, 13.0, 13.1, 13.1], "log10_prefactor": 14.7}, {"step": "2 N* → N2*", "times": "2", "rev-vdW-DF2": [1.75, 1.91, -6.9, -3.4, -0.9], "r²SCAN+rVV10": [1.78, 1.98, -7.8, -4.1, -1.5], "optB88-vdW": [1.78, 1.94, -7.2, -3.7, -1.1], "RPBE": [1.71, 1.89, -6.8, -3.3, -0.8], "bonds_at_the_saddle": "N–N 1.68 Å", "log10_prefactor": 13.3}, {"step": "N2* → N2(g)", "times": "2", "rev-vdW-DF2": [1.41, 1.41, 1.6, 4.1, 5.9], "r²SCAN+rVV10": [1.54, 1.54, 0.1, 2.9, 4.9], "optB88-vdW": [1.26, 1.26, 3.2, 5.4, 7.0], "RPBE": [0.43, 0.43, 12.0, 12.7, 13.1], "log10_prefactor": 16.5}, {"step": "Mo* → Mo(s)", "values": "as above"}]}, "by_thermodynamics": {"about": "Each reactant's most favourable overall reaction by itself or with the film, whatever its rate, among the calculated solids and this network's gases, by rev-vdW-DF2's free energy at 300 °C.", "Mo((CH3)3CN)2(N(CH3)2)2": {"reaction": "31 Mo(s) + Mo((CH3)3CN)2(N(CH3)2)2(g) → 12 Mo2C(s) + 4 Mo2N(s) + 15 H2(g)", "electronic energy, and free energy at 200, 300 and 400 °C with each gas at 1 bar, in eV": {"rev-vdW-DF2": [-6.05, -17.39, -19.0, -20.66], "r²SCAN+rVV10": [-3.87, -15.22, -16.82, -18.49], "optB88-vdW": [-5.37, -16.71, -18.32, -19.98], "RPBE": [-0.88, -12.23, -13.83, -15.5]}, "agreement": "The functionals agree on the sign at 300 °C, where they differ by up to 5.17 eV, or 30% of its mean size."}, "N2H4": {"reaction": "4 Mo(s) + N2H4(g) → 2 Mo2N(s) + 2 H2(g)", "electronic energy, and free energy at 200, 300 and 400 °C with each gas at 1 bar, in eV": {"rev-vdW-DF2": [-2.49, -3.43, -3.52, -3.62], "r²SCAN+rVV10": [-2.29, -3.23, -3.32, -3.42], "optB88-vdW": [-2.59, -3.53, -3.63, -3.73], "RPBE": [-1.28, -2.22, -2.32, -2.42]}, "agreement": "The functionals agree on the sign at 300 °C, where they differ by up to 1.31 eV, or 41% of its mean size."}}, "decomposition_in_the_gas": {"method": "Single points in Gaussian bases in our DFT code, on PBE0-D3(BJ) structures, for the single steps that a search with the learned potential OrbMol-v2 found likeliest. Saddles have transition-state theory's rates, and bonds that break without one a ceiling, from rejoining at every collision. The rates are for 10 Pa of the vapour in 100 Pa of N2, and are forward ones alone, so less is lost where the products rejoin. Surfaces, chains and routes of several steps aren't counted, and can be far faster. Against 5 measured rates of silanes' and aluminium alkyls' eliminations at high pressure, the rates were off by a mean factor of 18.1 in ωB97M-V, 19.8 in PBE0-D3(BJ) and 86.0 in r²SCAN-D4. As free-energy barriers, in ωB97M-V, 8 differences between them of over 0.2 eV (0.68 on average) were 29% off, and 100% had the right sign. So ωB97M-V missed our pass mark (tenfold, with differences under 50% off and 85% right in sign). No transition metal's rate was checked, nor the slowing at low pressure. These rates aren't in the simulation.", "Mo((CH3)3CN)2(N(CH3)2)2": {"fastest_at_400_°C": "Mo((CH3)3CN)2(N(CH3)2)2 → Mo(CH3C(CH3)N)((CH3)3CN)(N(CH3)2)2 + CH3", "log10 of a ceiling on the calculated channels' forward rate per second at 200, 300 and 400 °C": {"ωB97M-V": [-6.4, -2.9, 0.1], "PBE0-D3(BJ)": [-5.2, -2.0, 0.5], "r²SCAN-D4": [-5.2, -1.6, 1.5], "ωB97M(2)": [-6.3, -3.0, -0.6]}}, "N2H4": {"fastest_at_400_°C": "N2H4 → 2 NH2", "doubts": ["The total lacks N2H4 → NHNH + H2, which has no rate but may be faster."], "log10 of a ceiling on the calculated channels' forward rate per second at 200, 300 and 400 °C": {"ωB97M-V": [-16.7, -11.6, -8.0], "PBE0-D3(BJ)": [-16.1, -11.1, -7.6], "r²SCAN-D4": [-13.5, -9.0, -5.9], "ωB97M(2)": [-16.8, -11.7, -8.1], "CCSD(T)": [-15.6, -10.7, -7.3]}}}}, "simulated_growth": {"about": "Simulated every 25 °C. Growth is the metal's atoms a nm² in the last cycle, and counts from 0.15. It's unlimited, as in chemical vapour deposition, if it's over 30 or if a dose of the precursor by itself still deposits over a quarter as much after 200 to 1,900 s of it, on the shared steps, which lack any traps or routes that this cycle's add. That deposit may then still be changing, by tenfold or more. What one reactant deposits otherwise is named at about that share, and etching is a net loss of the metal. Such rates assume an endless supply of gas. Self-limited growth needn't be saturated, since the cycle may clear the residues that stop a reactant by itself. A window is where growth is self-limited, the metal's share of the deposit is within 9 at.% of the film's, the precursor doesn't go on depositing with its residues, and no foreign solid is named. One is named only if it's favoured at the end of every dose (in unlimited growth, of the precursor's), among the elements and the incomplete set of compounds, nearly all binary, that were calculated. The face also has to hold over one atom a nm² of each of its foreign elements, even if only in whole ligands, so a solid may be favoured within a window too. Of several, the one that gains most for each of its atoms is named, though another may be more stable. All four functionals put every checked deposition from a halide, a carbonyl or RuO4 too far uphill, by about half of its enthalpy's mean size, so a lack of growth, or etching, may be false even where they agree.", "doubt": "The precursor's carbon has no sink in the model's main runs, so any that stays shuts the face, and limits the growth by assumption. A lack of deposition by the precursor alone, or a window's upper end, is therefore no sign that it's stable. In the other limit, if its carbon can also become graphite with no barrier, which may be too easy, the precursor alone first goes on depositing at 225 °C in rev-vdW-DF2. Only bare C atoms and chains become graphite, so any other fragments can jam the face, and delay that by over 100 K. Near or below the simulated amounts of N*, DFT's layers rebuild the face or react, so their saturation is unsure, and a real face may go on reacting.", "rev-vdW-DF2": {"outcomes": {"50 to 75 °C": "no growth of Mo, with solid C favoured", "100 °C": "no growth of Mo, with solid MoC favoured", "125 °C": "no growth of Mo, with solid MoN favoured", "150 to 250 °C": "no growth of Mo, with solid C favoured", "275 to 450 °C": "no growth of Mo, with solid MoC favoured", "475 to 650 °C": "no growth of Mo, with solid Mo2C favoured"}, "°C": [100, 150, 200, 250, 300, 350, 400], "Mo in a cycle": [0, 0, 0, 0.0059, 0, 0, 0], "Mo from the precursor alone, with no sink for its carbon": [0, 0.0072, 0, 0.026, 0, 0, 0], "Mo from the precursor alone, if its residues can form solids, and its carbon graphite, with no barrier": [0.0074, 0.011, 0.027, 0.59, 4.0, 18, 35], "C left in broken ligands by its first dose": [7.8, 7.4, 5.5, 5.7, 6.4, 9.6, 11], "at_400_°C_where_the_cycles_give_no_growth": {"left_on_each_nm2": {"N*": 6.9, "C2*": 5.8, "Mo*": 0.97}, "most_limiting_step": "CH3NCH2* → CH3NCH2(g), in the dose and purge of Mo((CH3)3CN)2(N(CH3)2)2. Its barrier on the bare face is 2.32 eV. Made ten times faster both ways, it raises the growth a few cycles later from 0.0029 to 0.0098, the most of 47 tried that pile up no residue. Over the last 20 of 200 more cycles the mean growth is 0.01 with that haste, and 0.0029 without."}}, "r²SCAN+rVV10": {"outcomes": {"50 to 100 °C": "no growth of Mo, with solid C favoured", "125 °C": "no growth of Mo, with solid MoN favoured", "150 °C": "no growth of Mo, with solid MoC favoured", "175 to 200 °C": "no growth of Mo, with solid C favoured", "225 °C": "no growth of Mo, with solid MoC favoured", "250 °C": "no growth of Mo, with solid C favoured", "275 to 525 °C": "no growth of Mo, with solid MoC favoured", "550 to 650 °C": "no growth of Mo, with solid Mo2C favoured"}, "°C": [100, 150, 200, 250, 300, 350, 400], "Mo in a cycle": [0, 0, 0, 0.0091, 0, 0, 0], "Mo from the precursor alone, with no sink for its carbon": [0, 0.024, 0, 0.0097, 0.0096, 0, 0], "Mo from the precursor alone, if its residues can form solids, and its carbon graphite, with no barrier": [0, 0.021, 0.0061, 0.26, 2.3, 14, 58], "C left in broken ligands by its first dose": [7.9, 7.5, 4.6, 6.4, 6.5, 8.3, 11], "at_400_°C_where_the_cycles_give_no_growth": {"left_on_each_nm2": {"N*": 8.2, "C2*": 5.8, "Mo*": 0.56}, "most_limiting_step": "2 C* → C2*, in the dose and purge of Mo((CH3)3CN)2(N(CH3)2)2. Its barrier on the bare face is 1.28 eV. Made ten times faster both ways, it raises the growth a few cycles later from 0.00046 to 0.0014, the most of 42 tried that pile up no residue. Over the last 20 of 200 more cycles the mean growth is 0.0015 with that haste, and 0.00046 without."}}, "optB88-vdW": {"outcomes": {"50 to 75 °C": "no growth of Mo, with solid C favoured", "100 to 125 °C": "no growth of Mo, with solid MoN favoured", "150 °C": "no growth of Mo, with solid MoC favoured", "175 to 250 °C": "no growth of Mo, with solid C favoured", "275 to 450 °C": "no growth of Mo, with solid MoC favoured", "475 to 600 °C": "no growth of Mo, with solid Mo2C favoured", "625 to 650 °C": "self-limited growth, with solid Mo2C favoured"}, "°C": [100, 150, 200, 250, 300, 350, 400], "Mo in a cycle": [0, 0, 0, 0.007, 0, 0, 0.013], "Mo from the precursor alone, with no sink for its carbon": [0, 0.025, 0, 0.029, 0.012, 0, 0], "Mo from the precursor alone, if its residues can form solids, and its carbon graphite, with no barrier": [0, 0.023, 0.012, 0.24, 1.6, 9.3, 45], "C left in broken ligands by its first dose": [7.7, 7.3, 4.6, 5.6, 6.2, 8.5, 11], "at_400_°C_where_the_cycles_give_no_growth": {"left_on_each_nm2": {"N*": 7.5, "C2*": 5.8, "Mo*": 1.2}, "most_limiting_step": "CH3NCH2* → CH3NCH2(g), in the dose and purge of Mo((CH3)3CN)2(N(CH3)2)2. Its barrier on the bare face is 2.28 eV. Made ten times faster both ways, it raises the growth a few cycles later from 0.013 to 0.043, the most of 48 tried that pile up no residue. Over the last 20 of 200 more cycles the mean growth is 0.043 with that haste, and 0.013 without."}}, "RPBE": {"outcomes": {"50 to 100 °C": "no growth of Mo, with solid Mo2C favoured", "125 to 150 °C": "no growth of Mo", "175 to 200 °C": "no growth of Mo, with solid Mo2C favoured", "225 to 650 °C": "no growth of Mo"}, "°C": [100, 150, 200, 250, 300, 350, 400], "Mo in a cycle": [0, 0, 0, 0, 0, 0, 0], "Mo from the precursor alone, with no sink for its carbon": [0, 0, 0, 0, 0, 0, 0], "Mo from the precursor alone, if its residues can form solids, and its carbon graphite, with no barrier": [0, 0, 0, 0, 0, 0, 0], "C left in broken ligands by its first dose": [0.16, 0.043, 0.011, 0, 0, 0, 0], "at_400_°C_where_the_cycles_give_no_growth": {"left_on_each_nm2": {"N*": 4.0, "Mo*": 1.9}, "most_limiting_step": "Mo((CH3)3CN)2(N(CH3)2)2* → Mo((CH3)3CN)2(N(CH3)2)* + N(CH3)2*, in the dose and purge of Mo((CH3)3CN)2(N(CH3)2)2. Its barrier on the bare face is 0.02 eV. Made ten times faster both ways, it raises the growth a few cycles later from 0.0002 to 0.00038, the most of 57 tried that pile up no residue. Over the last 20 of 200 more cycles the mean growth is 0.00032 with that haste, and 0.00018 without."}}, "rev-vdW-DF2, if every adsorbate crowds every other": {"50 to 175 °C": "no growth of Mo, with solid C favoured", "200 °C": "no growth of Mo, with solid MoC favoured", "225 to 250 °C": "no growth of Mo, with solid MoC favoured; the precursor by itself deposits more if its residues can form MoN", "275 °C": "no growth of Mo, with solid MoC favoured; the precursor by itself deposits more if its residues can form Mo2C", "300 to 400 °C": "no growth of Mo, with solid MoC favoured", "425 to 550 °C": "self-limited growth, with solid MoC favoured; the precursor by itself deposits more if its residues can form MoC", "575 to 600 °C": "self-limited growth, with solid Mo2C favoured; the precursor by itself deposits more if its residues can form MoC", "625 to 650 °C": "self-limited growth, with solid Mo2C favoured"}}, "one_simulated_cycle": {"about": "Cycle 12 of rev-vdW-DF2's simulation at 400 °C, on each nm². Only the largest amounts are given.", "doses": [{"dose": "Mo((CH3)3CN)2(N(CH3)2)2", "gases_given_off_less_taken_up": {"N2(g)": 0.13, "H2(g)": 0.0086, "CH3C(CH2)CH3(g)": 0.0057}, "left_after_its_purge": {"N*": 6.7, "C2*": 5.8, "Mo*": 0.97}}, {"dose": "N2H4", "gases_given_off_less_taken_up": {"H2(g)": 19000, "N2H4(g)": -9500, "N2(g)": 9500}, "left_after_its_purge": {"N*": 6.9, "C2*": 5.8, "Mo*": 0.97}}]}, "simulated_window_up_to_400_°C": {"rev-vdW-DF2": "none", "r²SCAN+rVV10": "none", "optB88-vdW": "none", "RPBE": "none", "agreement": "No functional has one.", "rev-vdW-DF2, if every adsorbate crowds every other": "none"}}